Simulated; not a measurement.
{"formula": "Hf2Zr3NbN6", "space_group": "C2/m", "property": "plasma frequency and Fermi velocity", "method": {"name": "r²SCAN", "program": "The DFT code and BoltzTraP2 26.3.1", "known_error": "In our tests on 28 metals, its plasma frequencies missed the measured ones by 13% in the median and were mostly too high, most of all in the magnets Fe and FeSn, at 1.7 and 2.6 times the measured."}, "notes": ["BoltzTraP2 interpolated the bands from 1233 irreducible k-points. The sums over the Fermi surface are at 300 K, without spin–orbit coupling. The plasma frequency is Drude's, unscreened. All electrons are taken to have one mean free path λ, which isn't calculated. Correlations that make electrons heavier are left out."], "values": {"plasma_frequency_eV": 5.86, "rms_fermi_velocity_1e5_m_per_s": 7.14, "resistivity_times_mean_free_path_1e-16_ohm_m2": 11.1, "lowest_plasma_frequency_eV": 5.27, "highest_plasma_frequency_eV": 6.49, "resistivity_times_mean_free_path_along_best_axis_1e-16_ohm_m2": 9.54, "resistivity_times_mean_free_path_along_worst_axis_1e-16_ohm_m2": 13.1}, "structure": {"cell": {"a": 5.57, "b": 9.637, "c": 5.537, "beta": 109.21}, "sites": [["Hf", "4g", 0, 0.1661, 0], ["Zr", "2c", 0, 0, 0.5], ["Zr", "4h", 0, 0.3393, 0.5], ["Nb", "2b", 0, 0.5, 0], ["N", "4i", 0.2381, 0, 0.2425], ["N", "8j", 0.2468, 0.1719, 0.7538]], "relaxed_in": "r²SCAN", "starting_structure": "a calculated one from the Alexandria database"}, "ground_state": {"method": "r²SCAN", "program": "dft", "energy_above_hull_meV_per_atom": 60, "magnetic_order": "none"}, "notes_on_the_results": {"notes": ["The plasma frequency is 6.49 eV at 14° from [10−1], 5.75 at 14° from [101] and 5.27 along b, with a root mean square of 5.86. On their own k-mesh, these sums have 0.30 states per eV and atom at the Fermi level.", "The resistivity times λ is 9.54 × 10⁻¹⁶ Ω m² at 13° from [10−1], 11.3 at 13° from [101] and 13.1 along b, with a harmonic mean of 11.1."]}, "run_times": {"this_property": ["r²SCAN single point with band energies, 5 runs (12 atoms, 288 k-points): from 11 s (bands at 159 k-points) to 32 s (bands at 1,233 k-points) on 16 vCPUs (AMD EPYC), summing to 95 s.", "BoltzTraP2, band interpolation and Boltzmann transport, 3 runs (12 atoms, 6 bands): from 10 s (159 irreducible k-points) to 11 s (424 irreducible k-points) on 4 vCPUs (AMD EPYC), summing to 31 s.", "Together these used 27 vCPU-minutes."]}}